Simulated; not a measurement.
{"property": "XPS core-level shifts at a defect", "host": "Hf₀.₅Zr₀.₅O₂ in hafnia's polar orthorhombic form, with Hf and Zr in alternate (001) planes", "formula": "HfZrO4", "space_group": "Pc", "defect": "Al on a site of Hf next to La on a site of Zr", "symbol": "Al_Hf–La_Zr(-2)", "charge": -2, "series": ["Core-level shifts of Al in Hf₀.₅Zr₀.₅O₂ in hafnia's polar orthorhombic form, with Hf and Zr in alternate (001) planes", "Core-level shifts of the host's atoms around a guest on a site of Hf next to La on a site of Zr in Hf₀.₅Zr₀.₅O₂ in hafnia's polar orthorhombic form, with Hf and Zr in alternate (001) planes"], "method": "Every value is calculated by DFT, and not measured, in the plane-wave PAW program VASP 6.6.1. The cell has 144 sites, on a lattice from r²SCAN in our DFT code, with one mean-value k-point, a cutoff of 410 eV and the PAW files Al_GW, Hf_sv_GW, La, O and Zr_sv. The start is the lowest state of this charge in an earlier search of many sites, shapes and spins, in r²SCAN and HSE06. Its relaxation is in the meta-GGA r²SCAN, as a closed shell. That state's bonds, charges and core levels are used to choose at most three atoms, within 5.5 Å of the defect. On that structure, r²SCAN, the screened hybrid HSE06 and the GGA PBEsol give each one's binding energy as the difference of two total energies (ΔSCF), without and with a whole core hole. Its electron leaves the cell, the valence electrons relax, and the atoms and the other core electrons are held. The hole has no spin, and there is no spin–orbit coupling. Such an energy holds a constant of the PAW file, so only its shift is given, from a reference in the same supercell. Our own code aligns each cell with the perfect one by its far atoms' core levels, and takes out the potential of a charged defect's images, as Kumagai and Oba's point charges (Phys. Rev. B 89, 195205) in the crystal's calculated static permittivity. Bader charges are from critic2, with the smooth valence density summed in the whole density's basins, so they can differ from all-electron ones. The warm-ups start from neutral atoms' density, which in a charged cell draws a harmless warning from VASP's mixer (BRMIX).", "definitions": "A positive shift is to a higher binding energy. It's that between two peaks of one sample, with one Fermi level, in the limit of few defects. A defect that moves the Fermi level also moves all the peaks together, which isn't counted. A charged defect's own potential is counted, with no screening by free carriers or by a nearby defect of the other sign. The initial-state part is from the Kohn–Sham core level in the ground state, and the screening part is the rest, which is negative where the electrons screen the hole better than at the reference. The final state is the one that an SCF with a closed shell reached, and there are no satellites, widths or intensities. Few atoms lie beside a dilute defect, so a shift doesn't show that its peak could be seen. A small v is a vacancy.", "lab_check": "This method missed its lab check, whose mark was a mean miss of 25%. On 36 shifts of a host's atom with one or two known bonds changed, r²SCAN's mean miss was 0.63 eV, or 56% of the measured shifts' mean size (59% in HSE06 and 52% in PBEsol). Of the 34 that were measured at 0.3 eV or more, it gave 33 the right sign and 1 almost no shift, but it gave the smaller shift of Si–H in silicon the wrong sign. All are lines of O, C, Si, Ge or As, so no metal's line was checked, and none was measured at a lone defect in a bulk crystal. They are of the same bond at a surface, at an interface or in a film, where its strain, screening and charge differ. Our shift was too large in 13 of the 14 where our defect was charged (mostly O–H), and too small in 15 of the 22 where it was neutral. On 6 shifts between two forms of a guest, mostly in heavily doped or implanted samples, r²SCAN's mean miss was 2.55 eV (89%), with every sign right. Most of that miss is from two shifts in SiO₂ between forms of opposite charge, which it made about 2.5 times too large.", "known_error": "In our tests in r²SCAN, a cell about twice as large moved 35 shifts at 16 charged defects by a mean 0.02 eV (1.5% of their mean size) and at most 0.08, and 12 shifts at 6 neutral ones by a mean 0.04 eV (6%) and at most 0.15, at a deep defect in silicon. A cutoff of 600 eV with harder PAW files for the light elements moved 20 shifts by a mean 0.01 eV (0.7%). Like atoms' core levels in the perfect cells differ by up to 0.04 eV, and mostly by under 0.01, so a shift of under 0.1 eV means little. Searching 61 defects again, with three times the random moves, found a lower state at 7 of their 183 stable charges (4%).", "notes": ["La's own line isn't given, as charge that falls into its 4f shell splits that line.", "In our tests on a few gas molecules, the frozen core of this PAW file for Al put two Al 2p shifts a mean 0.15 eV (12%) off all-electron ΔSCF's in PySCF."], "lines": [{"line": "Al 2p", "atom": "Al1", "which": "the defect's own Al", "neighbours_in_r²SCAN": "5 O at 1.82 to 2.01 Å", "Bader_charge_in_r²SCAN_e": 2.5, "against": "the line of Al_Hf(-1) in the same crystal", "shift_eV": {"r²SCAN": -0.25, "HSE06": -0.24, "PBEsol": -0.23}, "agreement_between_methods": "The three methods agree on the sign. They span 0.02 eV, or 8% of their mean size.", "parts_in_r²SCAN_eV": {"initial_state": -0.27, "screening": 0.02}, "alignment_and_images_included_in_r²SCAN_eV": -0.05, "reference_sites_in_r²SCAN": [{"neighbours": "6 O at 1.89 to 2.12 Å", "Bader_charge_e": 2.52}], "shift_in_r²SCAN_in_a_cell_of_312_sites_eV": -0.27}, {"line": "O 1s", "atom": "O3", "which": "the O whose bonds the defect changes most, or one of several such, which is on or near a site of its own, 1.8 Å from the nearest part of the defect", "neighbours_in_r²SCAN": "1 Al at 1.82 Å, 1 Hf at 2.04 Å and 1 La at 2.43 Å", "Bader_charge_in_r²SCAN_e": -1.44, "against": "the line of O on the same kind of site in the perfect crystal", "shift_eV": {"r²SCAN": -0.65, "HSE06": -0.69, "PBEsol": -0.62}, "shift_from_the_mean_line_of_all_its_sites_eV": {"r²SCAN": -0.87, "HSE06": -0.93, "PBEsol": -0.85}, "agreement_between_methods": "The three methods agree on the sign. They span 0.07 eV, or 11% of their mean size.", "parts_in_r²SCAN_eV": {"initial_state": -0.8, "screening": 0.15}, "alignment_and_images_included_in_r²SCAN_eV": -0.27, "reference_sites_in_r²SCAN": [{"share": 0.25, "neighbours": "2 Hf at 2.12 to 2.24 Å and 2 Zr at 2.15 to 2.26 Å", "Bader_charge_e": -1.34, "shift_from_the_mean_eV": 0.21}, {"share": 0.25, "neighbours": "2 Hf at 2.13 to 2.25 Å and 2 Zr at 2.13 to 2.26 Å", "Bader_charge_e": -1.34, "shift_from_the_mean_eV": 0.23}, {"is_this_atom's": true, "share": 0.25, "neighbours": "2 Hf at 2.04 to 2.13 Å and 1 Zr at 2.17 Å", "Bader_charge_e": -1.32, "shift_from_the_mean_eV": -0.22}, {"share": 0.25, "neighbours": "2 Zr at 2.04 to 2.16 Å and 1 Hf at 2.13 Å", "Bader_charge_e": -1.32, "shift_from_the_mean_eV": -0.22}], "shift_in_r²SCAN_in_a_cell_of_312_sites_eV": -0.67}, {"line": "Zr 3d", "atom": "Zr17", "which": "of the Zr at and around the defect, the one with the largest initial-state shift, which is on or near a site of its own, 3.8 Å from the nearest part of the defect", "neighbours_in_r²SCAN": "7 O at 1.99 to 2.32 Å", "Bader_charge_in_r²SCAN_e": 2.64, "against": "the line of Zr in the perfect crystal", "shift_eV": {"r²SCAN": -0.57, "HSE06": -0.58, "PBEsol": -0.54}, "agreement_between_methods": "The three methods agree on the sign. They span 0.04 eV, or 7% of their mean size.", "parts_in_r²SCAN_eV": {"initial_state": -0.57, "screening": 0.0}, "alignment_and_images_included_in_r²SCAN_eV": -0.25, "reference_sites_in_r²SCAN": [{"neighbours": "7 O at 2.04 to 2.26 Å", "Bader_charge_e": 2.67}], "shift_in_r²SCAN_in_a_cell_of_312_sites_eV": -0.57}], "structure_in_r²SCAN": {"shape": "One Al lies 0.47 Å from a 7-fold site of Hf, with 5 O at 1.82 to 2.01 Å. One La lies on a 7-fold site of Zr, with 8 O at 2.20 to 2.92 Å. Those two atoms are 3.63 Å apart.", "largest_force_eV_per_Å": 0.03, "triplet_above_the_closed_shell_at_this_structure_and_k_point_eV": 4.55, "nearest_and_most_shifted_atoms": {"columns": "atom, x, y and z (Å from the defect's middle), Bader charge (e), and initial-state shift (eV; Al 2p, O 1s and Zr 3d) from its own site in the perfect crystal, or for one of the defect's own atoms from its reference", "rows": ["Al1 0.163 -1.147 1.400 +2.50 -0.27", "La2 -0.162 1.147 -1.400 +2.14 –", "O3 -0.882 0.167 0.704 -1.44 -0.80", "O4 0.582 -0.373 2.995 -1.43 -0.35", "O5 -1.249 -2.246 2.166 -1.43 -0.37", "O6 1.636 -0.361 0.334 -1.44 -0.23", "O7 1.294 -2.601 2.194 -1.41 -0.23", "O8 0.694 -0.610 -2.417 -1.30 -0.63", "O9 1.247 2.449 -0.134 -1.33 -0.46", "O10 -2.156 0.236 -2.343 -1.32 -0.52", "O11 -1.568 2.698 -0.131 -1.34 -0.40", "O12 -1.395 2.763 -2.836 -1.35 -0.57", "O13 1.435 2.438 -2.841 -1.33 -0.40", "O14 1.215 -2.870 -0.332 -1.34 -0.74", "O15 -1.635 -2.489 -0.400 -1.30 -0.67", "Zr16 2.401 -1.377 3.570 +2.66 -0.27", "Zr17 -2.941 -1.417 -1.560 +2.64 -0.57", "O18 1.313 -2.878 -2.875 -1.33 -0.48"]}, "references": {"Al_Hf(-1)": "One Al lies on a 7-fold site of Hf, with 6 O at 1.89 to 2.12 Å."}, "primitive_cell_Å": ["0.0000 5.0511 0.0000", "-0.0077 0.0000 5.0781", "5.2654 0.0000 -0.0080"], "supercell_matrix": [[-2, 1, -1], [1, -2, -1], [-1, -2, 1]], "nearest_image_Å": 12.5}, "run_times": ["r²SCAN relaxation in VASP, with core levels and a triplet's single point, 2 runs (144 atoms): 996 to 1,620 s each on 16 vCPUs (AMD EPYC, Intel Xeon).", "r²SCAN relaxation of the perfect cell in VASP, with core levels (144 atoms): 748 s on 16 vCPUs (AMD EPYC).", "r²SCAN single point in VASP, and its Bader charges in critic2, 3 runs (144 atoms): 243 to 263 s each on 16 vCPUs (AMD EPYC, Intel Xeon).", "r²SCAN single points without a core hole and with each, in VASP, from a semilocal warm-up, 4 runs (144 atoms): 366 to 1,212 s each on 16 vCPUs (AMD EPYC, Intel Xeon).", "HSE06 single point without a core hole, in VASP, from a semilocal warm-up, 3 runs (144 atoms): 1,276 to 2,082 s each on 16 vCPUs (AMD EPYC).", "HSE06 single point with a core hole, in VASP, from a semilocal warm-up, 9 runs (144 atoms): 953 to 2,414 s each on 16 vCPUs (AMD EPYC, Intel Xeon).", "PBEsol single points without a core hole and with each, in VASP, from a semilocal warm-up, 4 runs (144 atoms): 247 to 624 s each on 16 vCPUs (AMD EPYC).", "PBEsol single point without a core hole, in VASP, from a semilocal warm-up (144 atoms): 122 s on 16 vCPUs (AMD EPYC).", "r²SCAN relaxation in VASP, with core levels and a triplet's single point, 2 runs (312 atoms): 4,497 to 4,886 s each on 32 vCPUs (Intel Xeon).", "r²SCAN relaxation of the perfect cell in VASP, with core levels (312 atoms): 1,100 s on 32 vCPUs (Intel Xeon).", "r²SCAN single points without a core hole and with each, in VASP, from a semilocal warm-up, 4 runs (312 atoms): 1,528 to 3,068 s each on 32 vCPUs (AMD EPYC, Intel Xeon)."]}